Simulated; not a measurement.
{"series": "on hydroxylated monoclinic ZrO₂(-111), with 2.3 terminal OH, 2.3 bridging OH and 2.3 H₂O per nm²: HfL₄ binds at O–H and loses L as HL", "what_changes": "the ligand L", "about": "These values are gathered from the members' own records, and the series may have further members that aren't given here. A pair of members is compared in the methods that have both. The methods disagree on it if two put it in opposite orders, each by more than any stated margin, and it's otherwise too close to tell if one is within that margin. Signs are counted likewise. A percentage is null where the mean size is within the margin. Agreement between methods doesn't show that they're right.", "quantities": [{"quantity": "the barrier from the lowest earlier minimum on the surface to the saddle, in eV"}, {"quantity": "the largest rise on the whole way from the reactants to the products, any desorption included, in eV", "methods_and_checks": ["Plane-wave PAW DFT on slabs in VASP 6.6.1, with no zero-point terms. A learned potential proposed the structures, r²SCAN+rVV10 converged them, and any other method is a single point on those. This sort of step missed our check against measurements. Against 4 measured apparent activation energies, of silanes with silica's OH and of water with Al–CH₃, with zero-point terms added, r²SCAN+rVV10 was off by 0.27 eV on average (31% of their mean size), and too low in 2. On the same structures the error was 0.26 eV (30%) in HSE06-D3(BJ), 0.28 eV (33%) in rev-vdW-DF2, 0.48 eV (56%) in RPBE. Of 5 differences over 0.3 eV between those cases, r²SCAN+rVV10 had the right sign in 3, and was off by 0.45 eV (55%) on average. One reference was measured in supercritical CO₂, and one is our slope through two measured rates. No barrier of a metal precursor, or on a nitride, was checked. As a rough test of energies, one molecule's ligand exchanges in r²SCAN+rVV10 released this share of a whole cycle's measured heat, which includes the film's condensation: 72% for Al₂O₃. These checks, and any counts of repeated searches, are from calculations in our DFT code, another code. On our DFT code's structures for 81 cases, VASP's barriers and energies differed from that code's by a mean 0.016 eV in r²SCAN+rVV10 (1.4% of their mean size), by 0.009 eV or less in HSE06-D3(BJ) and RPBE (under 1%), and by 0.031 eV in rev-vdW-DF2 (3%). In the 38 quickest of 64 cases that were repeated whole, r²SCAN+rVV10's values differed by a median 0.013 eV (1%). But three of those searches ended with another path or site, and had values up to fourfold, or 1.5 eV, apart. RPBE has no dispersion term, so can put a state that dispersion binds, as it does a large adsorbed molecule, far too high. The methods' agreement is therefore also counted without it."], "members": [{"member": "Cl", "note": "Its own record lists a doubt.", "r²SCAN+rVV10": 1.59, "HSE06-D3(BJ)": 1.6, "rev-vdW-DF2": 1.39, "RPBE": 0.8}, {"member": "NMe₂", "note": "Its own record lists a doubt. Its largest rise ends at a product far above its lowest.", "r²SCAN+rVV10": 1.12, "HSE06-D3(BJ)": 0.99, "rev-vdW-DF2": 1.0, "RPBE": 0.97}], "agreement": {"margin": 0.03, "all methods but RPBE": {"on_each_member's_sign": {"agree": 2, "disagree": 0}, "on_each_pair's_order": {"agree": 1, "disagree": 0}}, "all methods": {"on_each_member's_sign": {"agree": 2, "disagree": 0}, "on_each_pair's_order": {"agree": 0, "disagree": 1}}, "HSE06-D3(BJ) against r²SCAN+rVV10": {"on_each_member's_sign": {"agree": 2, "disagree": 0}, "on_each_pair's_order": {"agree": 1, "disagree": 0}, "mean_difference": -0.06, "mean_absolute_difference_as_percent_of_the_mean_size": 5.2, "mean_absolute_difference_in_changes_between_members_as_percent_of_their_mean_size": 29.8}, "rev-vdW-DF2 against r²SCAN+rVV10": {"on_each_member's_sign": {"agree": 2, "disagree": 0}, "on_each_pair's_order": {"agree": 1, "disagree": 0}, "mean_difference": -0.16, "mean_absolute_difference_as_percent_of_the_mean_size": 11.8, "mean_absolute_difference_in_changes_between_members_as_percent_of_their_mean_size": 17.0}, "RPBE against r²SCAN+rVV10": {"on_each_member's_sign": {"agree": 2, "disagree": 0}, "on_each_pair's_order": {"agree": 0, "disagree": 1}, "mean_difference": -0.47, "mean_absolute_difference_as_percent_of_the_mean_size": 34.7, "mean_absolute_difference_in_changes_between_members_as_percent_of_their_mean_size": 136.2}}}, {"quantity": "the saddle's energy from the gas, in eV", "methods_and_checks": ["Plane-wave PAW DFT on slabs in VASP 6.6.1, with no zero-point terms. A learned potential proposed the structures, r²SCAN+rVV10 converged them, and any other method is a single point on those. This sort of step missed our check against measurements. Against 4 measured apparent activation energies, of silanes with silica's OH and of water with Al–CH₃, with zero-point terms added, r²SCAN+rVV10 was off by 0.27 eV on average (31% of their mean size), and too low in 2. On the same structures the error was 0.26 eV (30%) in HSE06-D3(BJ), 0.28 eV (33%) in rev-vdW-DF2, 0.48 eV (56%) in RPBE. Of 5 differences over 0.3 eV between those cases, r²SCAN+rVV10 had the right sign in 3, and was off by 0.45 eV (55%) on average. One reference was measured in supercritical CO₂, and one is our slope through two measured rates. No barrier of a metal precursor, or on a nitride, was checked. As a rough test of energies, one molecule's ligand exchanges in r²SCAN+rVV10 released this share of a whole cycle's measured heat, which includes the film's condensation: 72% for Al₂O₃. These checks, and any counts of repeated searches, are from calculations in our DFT code, another code. On our DFT code's structures for 81 cases, VASP's barriers and energies differed from that code's by a mean 0.016 eV in r²SCAN+rVV10 (1.4% of their mean size), by 0.009 eV or less in HSE06-D3(BJ) and RPBE (under 1%), and by 0.031 eV in rev-vdW-DF2 (3%). In the 38 quickest of 64 cases that were repeated whole, r²SCAN+rVV10's values differed by a median 0.013 eV (1%). But three of those searches ended with another path or site, and had values up to fourfold, or 1.5 eV, apart. RPBE has no dispersion term, so can put a state that dispersion binds, as it does a large adsorbed molecule, far too high. The methods' agreement is therefore also counted without it."], "members": [{"member": "Cl", "note": "Its own record lists a doubt.", "r²SCAN+rVV10": -1.34, "HSE06-D3(BJ)": -1.48, "rev-vdW-DF2": -1.04, "RPBE": 0.29}, {"member": "NMe₂", "note": "Its own record lists a doubt. Its largest rise ends at a product far above its lowest.", "r²SCAN+rVV10": -1.31, "HSE06-D3(BJ)": -1.37, "rev-vdW-DF2": -1.02, "RPBE": 0.97}], "agreement": {"margin": 0.03, "all methods but RPBE": {"on_each_member's_sign": {"agree": 2, "disagree": 0}, "on_each_pair's_order": {"agree": 0, "disagree": 0, "too_close_to_tell": 1}}, "all methods": {"on_each_member's_sign": {"agree": 0, "disagree": 2}, "on_each_pair's_order": {"agree": 0, "disagree": 0, "too_close_to_tell": 1}}, "HSE06-D3(BJ) against r²SCAN+rVV10": {"on_each_member's_sign": {"agree": 2, "disagree": 0}, "on_each_pair's_order": {"agree": 0, "disagree": 0, "too_close_to_tell": 1}, "mean_difference": -0.1, "mean_absolute_difference_as_percent_of_the_mean_size": 7.5, "mean_absolute_difference_in_changes_between_members_as_percent_of_their_mean_size": 266.7}, "rev-vdW-DF2 against r²SCAN+rVV10": {"on_each_member's_sign": {"agree": 2, "disagree": 0}, "on_each_pair's_order": {"agree": 0, "disagree": 0, "too_close_to_tell": 1}, "mean_difference": 0.295, "mean_absolute_difference_as_percent_of_the_mean_size": 22.3, "mean_absolute_difference_in_changes_between_members_as_percent_of_their_mean_size": 33.3}, "RPBE against r²SCAN+rVV10": {"on_each_member's_sign": {"agree": 0, "disagree": 2}, "on_each_pair's_order": {"agree": 0, "disagree": 0, "too_close_to_tell": 1}, "mean_difference": 1.96, "mean_absolute_difference_as_percent_of_the_mean_size": 147.5, "mean_absolute_difference_in_changes_between_members_as_percent_of_their_mean_size": 2166.7}}}, {"quantity": "the reaction energy, in eV", "methods_and_checks": ["Plane-wave PAW DFT on slabs in VASP 6.6.1, with no zero-point terms. A learned potential proposed the structures, r²SCAN+rVV10 converged them, and any other method is a single point on those. This sort of step missed our check against measurements. Against 4 measured apparent activation energies, of silanes with silica's OH and of water with Al–CH₃, with zero-point terms added, r²SCAN+rVV10 was off by 0.27 eV on average (31% of their mean size), and too low in 2. On the same structures the error was 0.26 eV (30%) in HSE06-D3(BJ), 0.28 eV (33%) in rev-vdW-DF2, 0.48 eV (56%) in RPBE. Of 5 differences over 0.3 eV between those cases, r²SCAN+rVV10 had the right sign in 3, and was off by 0.45 eV (55%) on average. One reference was measured in supercritical CO₂, and one is our slope through two measured rates. No barrier of a metal precursor, or on a nitride, was checked. As a rough test of energies, one molecule's ligand exchanges in r²SCAN+rVV10 released this share of a whole cycle's measured heat, which includes the film's condensation: 72% for Al₂O₃. These checks, and any counts of repeated searches, are from calculations in our DFT code, another code. On our DFT code's structures for 81 cases, VASP's barriers and energies differed from that code's by a mean 0.016 eV in r²SCAN+rVV10 (1.4% of their mean size), by 0.009 eV or less in HSE06-D3(BJ) and RPBE (under 1%), and by 0.031 eV in rev-vdW-DF2 (3%). In the 38 quickest of 64 cases that were repeated whole, r²SCAN+rVV10's values differed by a median 0.013 eV (1%). But three of those searches ended with another path or site, and had values up to fourfold, or 1.5 eV, apart. RPBE has no dispersion term, so can put a state that dispersion binds, as it does a large adsorbed molecule, far too high. The methods' agreement is therefore also counted without it."], "members": [{"member": "Cl", "note": "Its own record lists a doubt.", "r²SCAN+rVV10": -1.97, "HSE06-D3(BJ)": -2.14, "rev-vdW-DF2": -1.59, "RPBE": -0.24}, {"member": "NMe₂", "note": "Its own record lists a doubt. Its largest rise ends at a product far above its lowest.", "r²SCAN+rVV10": -3.01, "HSE06-D3(BJ)": -3.14, "rev-vdW-DF2": -2.56, "RPBE": -0.38}], "agreement": {"margin": 0.03, "all methods but RPBE": {"on_each_member's_sign": {"agree": 2, "disagree": 0}, "on_each_pair's_order": {"agree": 1, "disagree": 0}}, "all methods": {"on_each_member's_sign": {"agree": 2, "disagree": 0}, "on_each_pair's_order": {"agree": 1, "disagree": 0}}, "HSE06-D3(BJ) against r²SCAN+rVV10": {"on_each_member's_sign": {"agree": 2, "disagree": 0}, "on_each_pair's_order": {"agree": 1, "disagree": 0}, "mean_difference": -0.15, "mean_absolute_difference_as_percent_of_the_mean_size": 6.0, "mean_absolute_difference_in_changes_between_members_as_percent_of_their_mean_size": 3.8}, "rev-vdW-DF2 against r²SCAN+rVV10": {"on_each_member's_sign": {"agree": 2, "disagree": 0}, "on_each_pair's_order": {"agree": 1, "disagree": 0}, "mean_difference": 0.415, "mean_absolute_difference_as_percent_of_the_mean_size": 16.7, "mean_absolute_difference_in_changes_between_members_as_percent_of_their_mean_size": 6.7}, "RPBE against r²SCAN+rVV10": {"on_each_member's_sign": {"agree": 2, "disagree": 0}, "on_each_pair's_order": {"agree": 1, "disagree": 0}, "mean_difference": 2.18, "mean_absolute_difference_as_percent_of_the_mean_size": 87.6, "mean_absolute_difference_in_changes_between_members_as_percent_of_their_mean_size": 86.5}}}]}